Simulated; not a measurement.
{"formula": "RbCaBiI6", "space_group": "P312", "property": "spin–orbit splittings at the band edges", "method": {"name": "r²SCAN with spin–orbit coupling", "program": "dft", "known_error": "In our tests on 11 semiconductors with no atom heavier than tellurium, r²SCAN's split-off energies were typically 5% under the measured ones (in Carrier and Wei, arXiv:cond-mat/0403409), while its gaps are usually too narrow, and its spin splittings have had only one test against measurement (Sakano et al., arXiv:1205.3005)."}, "notes": ["The bands, and so the gap, were made self-consistent with spin–orbit coupling, with no atom moved.", "Coordinates of k are in the reciprocal axes of the conventional cell.", "The remaining notes are on the crystal's structure and ground state.", "Without spin–orbit coupling, the gap in r²SCAN+rVV10 of a compound of Pb, Bi or Po can be far wider than the real one, as it is in PbTe and Bi₂Te₃.", "With spin–orbit coupling a gap in r²SCAN+rVV10 is usually too narrow, so it needn't be nearer the real one than the gap without."], "values": {"r²SCAN_gap_without_the_coupling_eV": 3.17, "r²SCAN_gap_with_the_coupling_eV": 2.07, "valence_top_at": "near k = (0.25, 0.25, 0.25)", "conduction_bottom_at": "near k = (0.33, 0.33, 0.23)", "valence_spin_splitting_meV": 97, "conduction_spin_splitting_meV": 260}, "structure": {"cell": {"a": 7.983, "c": 7.628}, "sites": [["Rb", "1a", 0, 0, 0], ["Ca", "1d", "1/3", "2/3", 0.5], ["Bi", "1f", "2/3", "1/3", 0.5], ["I", "6l", 0.3739, 0.003, 0.7376]], "relaxed_in": "r²SCAN+rVV10", "starting_structure": "a calculated one from the Alexandria database"}, "ground_state": {"method": "r²SCAN+rVV10", "program": "dft", "energy_above_hull_meV_per_atom": 35, "magnetic_order": "none"}, "notes_on_the_results": {"notes": ["Without the coupling, neither edge is a threefold level that lies clear of the other bands, so no split-off energy is given.", "Spins at the valence edge: the band's two branches lie 97 meV apart. The edge is a valley away from the k-points at which time reversal makes them meet, so it has no linear coefficient. Of such points the band comes nearest to the edge at M, 52 meV lower, near which its branches part by 2αk, with α of 0.37 eV Å roughly along [0 1 0], 0.28 along [2 1 0], and 0.19 at right angles to both.", "Spins at the conduction edge: the band's two branches lie 258 meV apart, with their spins along [0 0 1]. The edge is a valley away from the k-points at which time reversal makes them meet, so it has no linear coefficient. Of such points the band comes nearest to the edge at A, 81 meV higher, near which its branches part by 2αk, with α of 0.52 eV Å along [0 0 1] and 0.28 across it."]}, "run_times": {"this_property": ["r²SCAN single point, 2 runs (9 atoms): 9 s (3×3×3 k-mesh) and 16 s (5×5×5 k-mesh) on 4 vCPUs (Intel Xeon).", "r²SCAN single point with band energies, 3 runs (9 atoms, 3×3×3 k-mesh): from 18 s (bands at 12 k-points) to 37 s (bands at 30 k-points) on 4 vCPUs (Intel Xeon), summing to 88 s.", "r²SCAN+SOC single point with band energies (9 atoms, 3×3×3 k-mesh, with a search for the band edges over many further k-points): 60 s on 16 vCPUs (Intel Xeon).", "Together these used 24 vCPU-minutes."]}}